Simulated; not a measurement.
{"formula": "BaZrMoN4", "space_group": "P2_1/m", "property": "band gap under pressure", "method": {"name": "r²SCAN, from cells of slightly less and more volume with the shape and atoms relaxed, at 0 K", "program": "dft", "known_error": "In our tests of r²SCAN on nine mostly stiff crystals without moments, the gap's dE/d ln V was on average 1.0 eV from the measured one and its dE/dP 7 meV per GPa, though a soft crystal's error per GPa can be many times that."}, "notes": ["The remaining notes are on the crystal's structure and ground state.", "The gap in r²SCAN is typically 20 to 30% too narrow, by our tests."], "caution": "Some of these results are doubtful; see the notes after them.", "structure": {"cell": {"a": 5.767, "b": 5.866, "c": 7.367, "beta": 108.57}, "sites": [["Ba", "2e", 0.225, 0.25, 0.439], ["Zr", "2e", 0.321, 0.25, 0.9635], ["Mo", "2e", 0.7762, 0.25, 0.8472], ["N", "2e", -0.0002, 0.25, 0.0761], ["N", "2e", 0.9757, 0.25, 0.6942], ["N", "4f", 0.4559, 0.5125, 0.1773]], "relaxed_in": "r²SCAN", "starting_structure": "a calculated one from the Alexandria database"}, "values": {"gap_slope_with_pressure_meV_per_GPa": null, "gap_slope_with_log_volume_eV": null, "least_direct_gap_slope_with_log_volume_eV": null, "hydrostatic_bulk_modulus_GPa": 70.4}, "ground_state": {"method": "r²SCAN", "program": "dft", "energy_above_hull_meV_per_atom": 63, "band_gap_eV": 1.99, "magnetic_order": "none"}, "notes_on_the_results": {"notes": ["With 2% less and more volume (steps of 0.02 in ln V), and the shape and atoms relaxed, the pressure changes by +1.48 and −1.34 GPa, which is a bulk modulus of 70.4 GPa. Each 1% of volume changes a by 0.26%, b by 0.47% and c by 0.15%, and the angles too.", "The r²SCAN gap changes by −10 meV when squeezed and by +20 meV when stretched. Those make no single slope. The squeezed side alone gives a dE/d ln V of 0.50 eV and the stretched side 0.98, and neither counts as a result.", "The least direct gap changes by −10 meV when squeezed and by +20 meV when stretched. Those make no single slope. The squeezed side alone gives a dE/d ln V of 0.50 eV and the stretched side 0.98, and neither counts as a result."]}, "run_times": {"this_property": ["r²SCAN relaxation in a fixed cell, 9 runs (14 atoms, 160 k-points): from 8 s (1 step) to 19 s (5 steps) on 16 vCPUs (AMD EPYC), summing to 2.4 min.", "r²SCAN single point with band energies, 3 runs (14 atoms): from 14 s (48 k-points, bands at 45 k-points) to 17 s (40 k-points, bands at 51 k-points) on 4 vCPUs (Intel Xeon), summing to 47 s.", "Together these used 41 vCPU-minutes."]}}